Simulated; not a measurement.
{"formula": "PdTi2S6", "space_group": "P-1", "property": "refractive index and optical absorption", "method": {"name": "r²SCAN+rVV10 by independent particles, moved to HSE06's gap, without excitons, local fields, phonons or spin–orbit coupling", "program": "dft", "known_error": "In our tests on 54 crystals with direct gaps over 1.2 eV, it missed the refractive index measured below the gap by 3% on average, while Abbe numbers were about a quarter too high, and absorption near the edge was often only half the measured."}, "notes": ["The onsets share the error of HSE06's gap. In our tests on nine compounds of Pd, Pt or Ir without moments, none an oxide, fluoride or chloride, HSE06 missed the measured gap by 0.3 eV on average, either way.", "Coordinates of k are in the reciprocal axes of the conventional cell."], "caution": "Some of these results are doubtful; see the notes after them.", "values": {"refractive_index_at_long_wavelengths": 3.46, "electronic_permittivity": 12.0, "refractive_index_at_589_nm": 3.34, "refractive_index_at_589_nm_by_polarisation": {"nearly perpendicular to the bc plane": 2.37, "at 31° from b": 3.17, "at 20° from c": 4.28}, "birefringence_at_long_wavelengths": 0.876, "birefringence_at_589_nm": 1.915, "abbe_number": null, "onset_of_direct_absorption_at_1_per_μm_eV": 1.27, "onset_above_band_gap_eV": 0.16, "onset_of_direct_absorption_at_10_per_μm_eV": 1.51, "direct_absorption_at_589_nm_per_μm": 16, "efficiency_of_an_ideal_solar_cell_0.5_μm_thick_by_direct_absorption_percent": 27.1}, "structure": {"cell": {"a": 3.252, "b": 5.92, "c": 9.701, "alpha": 101.96, "beta": 97.04, "gamma": 104.46}, "sites": [["Pd", "1a", 0, 0, 0], ["Ti", "2i", 0.434, 0.0582, 0.7274], ["S", "2i", 0.0368, 0.8335, 0.4494], ["S", "2i", 0.1082, 0.3062, 0.8809], ["S", "2i", 0.1766, 0.2362, 0.2373]], "relaxed_in": "r²SCAN+rVV10", "starting_structure": "a calculated one from the Alexandria database"}, "ground_state": {"method": "r²SCAN+rVV10", "program": "dft", "energy_above_hull_meV_per_atom": 121, "magnetic_order": "none"}, "notes_on_the_results": {"notes": ["Every transition is moved up by 0.66 eV, which makes the least direct gap 1.27 eV, as in HSE06. The band gap in HSE06 is 1.11 eV, and without phonons nothing is absorbed between the two.", "The transition across r²SCAN+rVV10's least direct gap, at a point near k = (0.03, −0.38, 0.09), is weak: its Kane energy 2|p|²/m is 0.23 eV, as a mean over polarisations. No transition at that point up to 3.0 eV higher has a mean Kane energy of 1 eV.", "Some polarisation reaches 1 per μm at 1.27 eV, and at 1.60 eV all of them do, a spread of 0.33 eV. The first polarisation lies at 19° from a and the last at 42° from b, 90° apart.", "Up to 8 eV, the mean ε₂, smoothed by 0.1 eV, has peaks of 11 at 1.6 eV, 10 at 2.6 eV, 13 at 3.6 eV and 5.2 at 7.5 eV.", "Light of 589 nm lies above the direct gap, so the index there is the real part of a complex one, which we haven't tested and which can change fast with the wavelength. The mean index doesn't rise from 656 nm to 486, where it is 3.74 and 3.69, so it has no Abbe number.", "Sunlight (AM1.5G) offers 44.1 mA/cm² above the band gap of 1.11 eV, of which a film 500 nm thick on a mirror, with no reflection at its front, absorbs 36.4 by direct transitions. With only the radiative loss of a perfect absorber with that gap, a film's efficiency would be 27.1%. That is as uncertain as the absorption near the edge.", "The shift exceeds the gap that it corrects, so the strength of the absorption near the edge is uncertain. Local fields would lower the index and the absorption most for light polarised perpendicular to its layers. In our tests on four layered semiconductors, that index less the one within the layers was 0.2 to 0.6 too high, so a large birefringence may be half the real one, and a small one many times too small or of the wrong sign.", "The remaining notes are on the crystal's structure and ground state.", "At its size, the gap in r²SCAN+rVV10 is typically 20 to 40% too narrow, by our tests, and can be under half the real one."]}, "run_times": {"this_property": ["HSE06 single point with band energies (9 atoms, 120 k-points, bands at 10 k-points): 23 s on 16 vCPUs (AMD EPYC).", "r²SCAN+rVV10 single point with independent-particle optics (9 atoms, 216 k-points, 89 bands, k·p interpolation between the k-points): 31 s on 16 vCPUs (AMD EPYC).", "r²SCAN+rVV10 single point with independent-particle optics (9 atoms, 216 k-points, 1 k-point for the optics, 29 empty bands): 17 s on 16 vCPUs (AMD EPYC).", "Together these used 19 vCPU-minutes."]}}